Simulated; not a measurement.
{"formula": "Ag2HgGeS4", "space_group": "I-42m", "property": "surface energy and band edges", "of": {"face": "(1 0 1)", "terminations": ["half a plane of Hg, with S at 0.81 Å beneath it as cut", "half a plane of Hg, with S at 0.81 Å beneath it as cut"]}, "method": {"name": "r²SCAN on a slab, with HSE06 for the band edges that are marked so", "program": "dft", "known_error": "In our tests on ten faces, ionisation energies were on average 0.4 eV off in HSE06 and 0.8 in r²SCAN, and up to 1.1 and 1.7 too low (MgO), and seven faces' affinities 0.3 and 0.4 eV off on average, and up to 0.9 and 1.2; the surface energy is untested."}, "notes": ["The cut leaves half of one plane on each side, and a face that ends in a whole plane can have very different values.", "The cut breaks 5.5 Ag–S (2.54 Å) and 5.5 Hg–S (2.59 Å) bonds per nm², for the two new faces together.", "The slab's two sides end in the same planes, but their atoms may lie differently, so its energy and stress are their means, and any pair of numbers has one for each.", "The slab is bare and stoichiometric. A learned potential (PET-OMat) chose its cut and starting positions, from which r²SCAN relaxed it, with its middle held. A reconstruction may have been missed.", "The values leave out spin–orbit coupling.", "The remaining notes are on the crystal's structure and ground state.", "r²SCAN puts Cu's and Ag's filled d levels too high, so such a compound's gap is typically 0.6 to 1.1 eV too narrow, and can close."], "caution": "Some of these results are doubtful; see the notes after them.", "structure": {"cell": {"a": 5.627, "c": 11.701}, "sites": [["Ag", "4d", 0, 0.5, 0.25], ["Hg", "2a", 0, 0, 0], ["Ge", "2b", 0, 0, 0.5], ["S", "8i", 0.2232, 0.2232, 0.3837]], "relaxed_in": "r²SCAN", "starting_structure": "a calculated one from the Alexandria database", "slab": {"atoms": 64, "thickness_A": 20.3, "surface_cell": {"a": 7.08, "b": 10.65, "gamma": 104.1}}}, "values": {"mean_surface_energy_J_per_m2": 0.31, "ionisation_energy_eV": [5.56, 5.61], "electron_affinity_eV": [5.01, 5.06], "ionisation_energy_hse06_eV": [5.99, 6.05], "electron_affinity_hse06_eV": [4.77, 4.82], "mean_tensile_surface_stress_averaged_over_directions_N_per_m": -0.1, "outer_atoms_move_out_from_slab_middle_A": [{"Hg": -1.11}, {"Hg": -1.1}]}, "ground_state": {"method": "r²SCAN", "program": "dft", "energy_above_hull_meV_per_atom": 11, "magnetic_order": "none"}, "notes_on_the_results": {"notes": ["Relaxing moves Hg atoms by up to 1.2 Å, so the values are of a face that has rearranged, and may no longer end as it was cut.", "Another cut of this face gives 0.36 J/m².", "The remaining notes are on the crystal's structure and ground state.", "The crystal lies 11 meV per atom above another structure of this formula, one from the Materials Project in space group Pc."]}, "run_times": {"this_property": ["The learned potential PET-OMat, first guess at the structure, which DFT may not use (8 atoms): 11 s on 4 vCPUs (AMD EPYC).", "The learned potential PET-OMat, screening and relaxations of candidate slabs, 3 runs (at most 128 atoms): from 48 s (1 face) to 4.7 min (13 faces) on 16 vCPUs (Intel Xeon), summing to 6.9 min.", "r²SCAN relaxation in a fixed cell, 8 runs (cell with vacuum): from 18 s (24 atoms, 16 k-points, 4 steps) to 2.8 min (64 atoms, 12 k-points, 7 steps) on 16 vCPUs (AMD EPYC), summing to 10 min.", "r²SCAN single point, 9 runs: from 18 s (8 atoms, 150 k-points) to 2.5 min (8 atoms, 1,120 k-points) on 4 vCPUs (AMD EPYC), summing to 7.7 min.", "r²SCAN single point, 17 runs: from 19 s (48 atoms, 6 k-points, cell with vacuum) to 4.2 min (96 atoms, 28 k-points, cell with vacuum) on 16 vCPUs (AMD EPYC), summing to 22 min.", "r²SCAN single point with band energies, 4 runs (cell with vacuum): from 34 s (32 atoms, 25 k-points, bands at 28 k-points) to 2.1 min (64 atoms, 15 k-points, bands at 18 k-points) on 16 vCPUs (AMD EPYC), summing to 6.2 min.", "r²SCAN single point with band energies, 2 runs (8 atoms, bands at 1 k-point): 8 s (75 k-points) and 10 s (5×5×5 k-mesh) on 4 vCPUs (AMD EPYC).", "HSE06 single point with band energies (8 atoms, 75 k-points, bands at 3 k-points): 23 s on 16 vCPUs (AMD EPYC).", "HSE06 single point, 4 runs (cell with vacuum): from 45 s (24 atoms, 9 k-points) to 3.1 min (48 atoms, 6 k-points) on 16 vCPUs (AMD EPYC), summing to 8.5 min.", "Together these used 15 vCPU-hours.", "These runs were for 5 cuts of its faces together."]}}